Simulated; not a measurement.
{"formula": "RaAu2F12", "space_group": "P-4m2", "property": "refractive index and optical absorption", "method": {"name": "r²SCAN+rVV10 by independent particles, moved to HSE06's gap, without excitons, local fields, phonons or spin–orbit coupling", "program": "dft", "known_error": "In our tests on 54 crystals with direct gaps over 1.2 eV, it missed the refractive index measured below the gap by 3% on average, while Abbe numbers were about a quarter too high, and absorption near the edge was often only half the measured."}, "notes": ["Local fields would lower the index and the absorption most for light polarised perpendicular to its layers. In our tests on four layered semiconductors, that index less the one within the layers was 0.2 to 0.6 too high, so a large birefringence may be half the real one, and a small one many times too small or of the wrong sign. If p, d or f levels of Au form a band edge, spin–orbit coupling mixes them, which can brighten a weak or forbidden transition, though not one that parity forbids, and can shrink the spread between polarisations.", "If this gap lies between the filled and the empty d levels of Au, excitations within that shell can absorb light far below it.", "The onsets share the error of HSE06's gap. In our one test on a compound with trivalent Cu, Ag or Au, the mixed-valent AgO, HSE06's gap was a few tenths of an eV narrower than the measured one, though it often overstates other metals' gaps between d levels.", "The remaining notes are on the crystal's structure and ground state.", "Rough estimates, from structures that learned potentials relaxed, put some other structures of this formula higher, and DFT didn't calculate them.", "Nearly all the compounds of Ra from which the hull is built are copies of like elements' compounds, so a missing competing phase is likelier than usual.", "In our tests on compounds of Rh, Ir, Pd, Pt or Au with oxygen or a halogen, the gap in r²SCAN+rVV10 was typically 30 to 50% narrower than HSE06's, which may itself be too wide."], "caution": "Some of these results are doubtful; see the notes after them.", "structure": {"cell": {"a": 6.309, "c": 6.537}, "sites": [["Ra", "1a", 0, 0, 0], ["Au", "2g", 0, 0.5, 0.2917], ["F", "2g", 0, 0.5, -0.0033], ["F", "2g", 0, 0.5, 0.5809], ["F", "8l", 0.206, 0.2779, 0.2835]], "relaxed_in": "r²SCAN+rVV10", "starting_structure": "a guess, made by putting other elements into another crystal's structure, with its cell estimated from like compounds, by learned potentials and a fit to DFT's volumes"}, "values": {"refractive_index_at_long_wavelengths": 1.68, "electronic_permittivity": 2.84, "refractive_index_at_589_nm": 1.72, "refractive_index_at_589_nm_by_polarisation": {"across c": 1.73, "along c": 1.72}, "birefringence_at_long_wavelengths": 0.003, "birefringence_at_589_nm": 0.008, "abbe_number": 24, "onset_of_direct_absorption_at_1_per_μm_eV": 4.2, "onset_above_band_gap_eV": 0.17, "onset_of_direct_absorption_at_10_per_μm_eV": 4.4, "direct_absorption_at_589_nm_per_μm": 0, "efficiency_of_an_ideal_solar_cell_0.5_μm_thick_by_direct_absorption_percent": 0.0}, "ground_state": {"method": "r²SCAN+rVV10", "program": "dft", "energy_above_hull_meV_per_atom": 0, "magnetic_order": "none"}, "notes_on_the_results": {"notes": ["Every transition is moved up by 1.60 eV, which makes the least direct gap 4.04 eV, as in HSE06. That is also its band gap, to within 0.02 eV.", "The transition across r²SCAN+rVV10's least direct gap, at Γ, is forbidden or nearly so: its Kane energy 2|p|²/m is under 0.01 eV. The first transition at that point whose mean Kane energy is 1 eV or more lies 1.96 eV higher.", "Some polarisation reaches 1 per μm at 4.17 eV, and at 4.46 eV all of them do, a spread of 0.29 eV. By axis, it is first reached at 4.17 eV across c and 4.46 eV along c.", "Up to 11 eV, the mean ε₂, smoothed by 0.1 eV, has peaks of 1.1 at 4.5 eV, 4.7 at 6.1 eV and 9.6 at 7.4 eV.", "Spin–orbit coupling, which is left out, narrows the least direct gap by 0.08 eV, and may move the onsets by as much.", "In hindsight, the test on AgO probably shows no error of HSE06's."]}, "run_times": {"this_property": ["HSE06 single point with band energies (15 atoms, 32 k-points, bands at 3 k-points): 28 s on 16 vCPUs (Intel Xeon).", "r²SCAN+rVV10 single point with independent-particle optics, 2 runs (15 atoms, 5×5×5 k-mesh): 47 s (1 k-point for the optics, 29 empty bands) and 5.7 min (58 empty bands, k·p interpolation between the k-points) on 4 vCPUs (Intel Xeon).", "Together these used 33 vCPU-minutes."]}}